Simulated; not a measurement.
{"formula": "AgSeS", "space_group": "P2/m", "property": "Bader charges", "method": {"name": "r²SCAN, with Bader's analysis of the density", "program": "our DFT code", "known_error": "In our tests on over 100 crystals, our DFT code's and VASP's mean charges of an element differed by 0.01 e in the median, and by about 0.3 e at most, in perchlorates, where our DFT code's match a calculation with all the electrons."}, "notes": ["A Bader charge is not an oxidation state: in a salt it's usually smaller, and in an alloy it also counts how the atoms share the space.", "Our own script averages the atoms' charges, and gives any maximum of the density on a bond between two like atoms of a non-metal or metalloid to those atoms.", "Electrons between the atoms, as in an electride, count as an atom's unless the density has a maximum there."], "values": {"mean_charges_e": {"Ag": 0.47, "Se": -0.18, "S": -0.29}, "mean_basin_volumes_Å3": {"Ag": 18.2, "Se": 25.0, "S": 22.6}}, "structure": {"cell": {"a": 5.111, "b": 3.974, "c": 6.481, "beta": 90.75}, "sites": [["Ag", "1a", 0, 0, 0], ["Ag", "1h", 0.5, 0.5, 0.5], ["Se", "2m", 0.1768, 0, 0.611], ["S", "2n", 0.342, 0.5, 0.0918]], "relaxed_in": "r²SCAN", "starting_structure": "a calculated one from the Alexandria database"}, "ground_state": {"method": "r²SCAN", "program": "our DFT code", "energy_above_hull_meV_per_atom": 15, "magnetic_order": "none"}, "run_times": {"this_property": ["Our DFT code, r²SCAN single point with Bader charges (6 atoms, 640 k-points): 35 s on 4 vCPUs (Intel Xeon)."]}}